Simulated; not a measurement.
{"material": "P-6m2 MoP(10-10) on Fm-3m Cu(100)", "family": "joints between two conductors", "design": {"substrate": "Cu", "film": "MoP", "fit": 1}, "method": "One abrupt interface between two stoichiometric slabs in vacuum, at 0 K, with the film strained to the substrate. Indices are on the axes of each space group's standard setting. Each crystal was relaxed beforehand in r²SCAN+rVV10 in VASP. The learned potential PET-MAD ranked its faces and endings, and with D3 chose the arrangement, and but for magnetic metals and some other magnets set the film's thinning and inner displacements and each slab's far face, which DFT holds as they are. r²SCAN+rVV10 in our DFT code (PAW, 480 eV, dipole correction) relaxed up to 6 Å on each side of the interface, and the same atoms of each slab alone, for up to three pairs of endings. The values are those of the pair with the highest work of separation less the cost of its two cuts, which is the potential's less what the bare slabs gain in DFT.", "check_against_measurements": {"summary": "The works were compared with published values for 30 pairs. The 6 pairs of solid elements, whose values rest on estimated surface energies, were 0.27 J/m² off (root mean square), but the 24 of a metal on a carbide, nitride or boride, mostly measured as liquid drops and then raised by 28% (the median by which the solid metals' calculated surface energies exceed their liquids' measured surface tensions), were 1.3 J/m² too high on average, and their differences hardly beat predicting none (1.15 against 1.26 J/m²). The work functions of 41 faces, nearly all of elements, were 0.31 eV off, and 0.11 eV too low on average. Works between other compounds, and the distance, are unchecked. About a fifth of the library was added after this comparison: most of its magnets, ordered alloys and semimetals, every crystal of over 24 atoms, and those with Pr, Nd or a noble gas.", "properties": {"work of separation": {"bar": "missed, with an error in a change of 1.18 J/m², against a bar of 0.45 and 1.44 for predicting no change", "least_change_taken_as_resolved": "1.45 J/m²"}, "contact potential": {"bar": "missed, with an error in a change of 0.41 eV, against a bar of 0.30 and 0.82 for predicting no change", "least_change_taken_as_resolved": "0.45 eV"}}}, "warnings": ["Nothing tests how far the two crystals would react in time, or whether this interface could be grown. Other faces, endings or oxygen contents can give very different values."], "substrate": {"formula": "Cu", "space_group": "Fm-3m", "lattice_lengths_A": [3.569, 3.569, 3.569], "face": "(100)", "cells_in_the_ending": 1, "outer_planes_before_relaxing": "Cu, Cu at 1.8 Å", "bare_work_function_eV": 4.68}, "film": {"formula": "MoP", "space_group": "P-6m2", "lattice_lengths_A": [3.229, 3.229, 3.18], "face": "(10-10)", "cells_in_the_ending": 1, "outer_planes_before_relaxing": "P, Mo at 0.9 Å, P at 2.8 Å", "on_the_relaxed_bare_face": "each element's outermost atom lies at a depth of 0.0 Å for P and 1.0 Å for Mo", "note": "The lattice lengths are the unstrained crystal's, and the bare levels the strained film's.", "bare_work_function_eV": 5.41}, "fit": "5 cells of MoP(10-10) on 8 of Cu(100), with [2-423] along [001], in 51.0 Å² and 106 atoms; the film is strained by +0.4% and −1.1% in the plane and +0.1% along its normal", "values": {"work_of_separation_J_per_m2": 3.03, "shortest_distance_across_A": 2.21, "contact_potential_eV": 0.73}, "standard_errors": {}, "definitions": {"work_of_separation_J_per_m2": "The energy to part the interface into two relaxed slabs, with the film still strained.", "shortest_distance_across_A": "The shortest distance between an atom of the substrate and one of the film.", "contact_potential_eV": "The film's work function less the substrate's, on the bare faces that join."}, "search": ["the learned potential PET-MAD, with D3's dispersion, relaxed 32 placings, and has a work of separation of 3.49 J/m² for this one", "MoP ends, before relaxing and in one cell of its face, in P, Mo at 0.9 Å, P at 2.8 Å"], "other_endings": [], "bonding": "shortest distance across 2.21 Å (P–Cu, the film's atom first); contacts within 1.17 times their covalent radii and 0.7 Å of both atoms' shortest: P–Cu 31.4 per nm² at 2.21–2.57 Å, Mo–Cu 7.8 per nm² at 2.93–2.95 Å", "structure": {"cell_A": [[5.048, 5.048, 0.0], [-5.048, 5.048, 0.0], [0.0, 0.0, 38.4]], "symbols": "Cu Cu Cu Cu Cu Cu Cu Cu Cu Cu Cu Cu Cu Cu Cu Cu Cu Cu Cu Cu Cu Cu Cu Cu Cu Cu Cu Cu Cu Cu Cu Cu Cu Cu Cu Cu Cu Cu Cu Cu Cu Cu Cu Cu Cu Cu Cu Cu Cu Cu Cu Cu Cu Cu Cu Cu Mo P Mo P Mo P Mo P Mo P Mo P Mo P Mo P Mo P Mo P Mo P Mo P Mo P Mo P Mo P Mo P Mo P Mo P Mo P Mo P Mo P Mo P Mo P Mo P Mo P", "substrate_atoms": 56, "positions_from_the_learned_potential_A": [[2.52, 7.57, 7.05], [-1.26, 3.78, 8.76], [-2.52, 2.52, 10.54], [-1.26, 3.79, 12.3], [2.52, 7.56, 14.04], [-1.29, 3.78, 15.74], [-2.31, 2.75, 17.69], [-2.52, 5.05, 7.05], [-1.26, 6.31, 8.76], [-2.52, 5.05, 10.54], [-1.26, 6.31, 12.3], [-2.52, 5.05, 14.04], [-1.26, 6.31, 15.91], [-2.76, 5.26, 17.7], [0.0, 10.09, 7.05], [-3.79, 6.31, 8.76], [0.0, 0.0, 10.54], [1.26, 1.26, 12.3], [0.0, 0.01, 14.04], [-3.78, 6.29, 15.74], [-0.22, 9.85, 17.7], [0.0, 2.52, 7.05], [1.26, 3.78, 8.76], [0.0, 2.52, 10.54], [1.26, 3.79, 12.3], [-0.0, 2.52, 14.05], [1.26, 3.78, 15.88], [0.46, 2.19, 17.75], [0.0, 5.05, 7.05], [1.26, 6.31, 8.76], [0.0, 5.05, 10.54], [1.26, 6.31, 12.3], [0.0, 5.05, 14.05], [1.26, 6.33, 15.73], [-0.33, 4.58, 17.73], [0.0, 7.57, 7.05], [1.26, 8.83, 8.76], [0.0, 7.57, 10.54], [1.26, 8.83, 12.3], [-0.01, 7.57, 14.04], [1.26, 8.83, 15.86], [0.24, 7.34, 17.7], [-2.52, 7.57, 7.05], [-1.26, 8.83, 8.76], [2.52, 2.52, 10.54], [3.79, 3.79, 12.3], [2.52, 2.52, 14.05], [-1.24, 8.84, 15.73], [2.86, 2.97, 17.72], [2.52, 5.05, 7.05], [3.79, 6.31, 8.76], [2.52, 5.05, 10.54], [3.79, 6.31, 12.3], [2.53, 5.05, 14.05], [-1.26, 1.26, 15.92], [2.07, 5.37, 17.73], [1.26, 3.79, 31.35], [0.25, 5.81, 30.64], [1.76, 5.3, 28.74], [0.75, 7.32, 27.81], [1.26, 3.79, 25.95], [0.25, 5.81, 25.01], [1.76, 5.3, 23.16], [0.76, 7.32, 22.24], [2.26, 6.81, 20.39], [0.23, 5.84, 19.47], [0.25, 0.76, 31.35], [-0.76, 2.78, 30.64], [0.75, 2.27, 28.74], [-0.26, 4.29, 27.81], [0.25, 0.76, 25.95], [-0.76, 2.78, 25.01], [0.75, 2.27, 23.16], [-0.25, 4.29, 22.23], [1.26, 3.78, 20.37], [-0.8, 2.77, 19.46], [-0.76, 7.83, 31.35], [3.28, 4.8, 30.64], [-0.26, 9.34, 28.74], [3.78, 6.31, 27.81], [-0.76, 7.83, 25.95], [3.28, 4.8, 25.01], [-0.26, 9.34, 23.16], [3.78, 6.31, 22.23], [0.25, 0.75, 20.39], [3.31, 4.8, 19.47], [-1.77, 4.8, 31.35], [-2.78, 6.82, 30.64], [-1.27, 6.31, 28.74], [2.77, 3.28, 27.81], [-1.77, 4.8, 25.95], [-2.78, 6.82, 25.01], [-1.27, 6.31, 23.15], [2.76, 3.28, 22.23], [-0.76, 7.83, 20.4], [-2.76, 6.78, 19.47], [2.27, 6.82, 31.35], [1.26, 8.84, 30.64], [-2.28, 3.28, 28.74], [-3.29, 5.3, 27.81], [2.27, 6.82, 25.95], [1.26, 8.84, 25.01], [-2.27, 3.28, 23.16], [-3.29, 5.3, 22.24], [-1.78, 4.79, 20.4], [1.26, 8.83, 19.37]], "relaxed_positions_A": [[2.52, 7.57, 7.05], [-1.26, 3.78, 8.76], [-2.52, 2.52, 10.54], [-1.26, 3.79, 12.3], [2.52, 7.56, 14.03], [-1.29, 3.77, 15.72], [-2.3, 2.75, 17.69], [-2.52, 5.05, 7.05], [-1.26, 6.31, 8.76], [-2.52, 5.05, 10.54], [-1.26, 6.31, 12.3], [-2.52, 5.05, 14.03], [-1.26, 6.31, 15.88], [-2.75, 5.27, 17.68], [0.0, 10.09, 7.05], [-3.79, 6.31, 8.76], [0.0, 0.0, 10.54], [1.26, 1.26, 12.3], [0.0, 0.01, 14.03], [-3.78, 6.28, 15.72], [-0.23, 9.86, 17.69], [0.0, 2.52, 7.05], [1.26, 3.78, 8.76], [0.0, 2.52, 10.54], [1.26, 3.79, 12.3], [-0.0, 2.53, 14.04], [1.26, 3.78, 15.87], [0.46, 2.18, 17.73], [0.0, 5.05, 7.05], [1.26, 6.31, 8.76], [0.0, 5.05, 10.54], [1.26, 6.31, 12.3], [0.0, 5.05, 14.04], [1.25, 6.33, 15.72], [-0.34, 4.59, 17.71], [0.0, 7.57, 7.05], [1.26, 8.83, 8.76], [0.0, 7.57, 10.54], [1.26, 8.83, 12.3], [-0.01, 7.57, 14.03], [1.26, 8.83, 15.87], [0.23, 7.34, 17.68], [-2.52, 7.57, 7.05], [-1.26, 8.83, 8.76], [2.52, 2.52, 10.54], [3.79, 3.79, 12.3], [2.52, 2.53, 14.04], [-1.23, 8.85, 15.72], [2.86, 2.97, 17.7], [2.52, 5.05, 7.05], [3.79, 6.31, 8.76], [2.52, 5.05, 10.54], [3.79, 6.31, 12.3], [2.52, 5.04, 14.04], [-1.26, 1.26, 15.89], [2.06, 5.38, 17.72], [1.26, 3.78, 31.4], [0.25, 5.8, 30.68], [1.76, 5.3, 28.78], [0.75, 7.32, 27.85], [1.26, 3.78, 25.99], [0.25, 5.8, 25.05], [1.76, 5.3, 23.19], [0.76, 7.32, 22.26], [2.27, 6.82, 20.41], [0.23, 5.84, 19.45], [0.25, 0.76, 31.4], [-0.76, 2.77, 30.68], [0.75, 2.27, 28.78], [-0.26, 4.29, 27.85], [0.25, 0.76, 25.99], [-0.76, 2.77, 25.05], [0.75, 2.27, 23.19], [-0.25, 4.29, 22.25], [1.26, 3.78, 20.4], [-0.8, 2.77, 19.45], [-0.76, 7.82, 31.4], [3.28, 4.79, 30.68], [-0.26, 9.34, 28.78], [3.78, 6.31, 27.85], [-0.76, 7.82, 25.99], [3.28, 4.79, 25.05], [-0.26, 9.34, 23.2], [3.78, 6.31, 22.26], [0.25, 0.75, 20.41], [3.31, 4.8, 19.45], [-1.77, 4.79, 31.4], [-2.78, 6.81, 30.68], [-1.27, 6.31, 28.78], [2.77, 3.28, 27.85], [-1.77, 4.79, 25.99], [-2.78, 6.81, 25.05], [-1.27, 6.31, 23.19], [2.76, 3.28, 22.25], [-0.75, 7.83, 20.42], [-2.76, 6.78, 19.45], [2.27, 6.81, 31.4], [1.26, 8.83, 30.68], [-2.28, 3.28, 28.78], [-3.29, 5.3, 27.85], [2.27, 6.81, 25.99], [1.26, 8.83, 25.05], [-2.27, 3.28, 23.2], [-3.29, 5.29, 22.26], [-1.78, 4.79, 20.42], [1.26, 8.83, 19.32]], "largest_force_eV_per_A": 0.017}, "run_times": ["structure search with the learned potential PET-MAD and D3 (106 atoms): 111 s on 16 vCPUs (Intel Xeon).", "r²SCAN+rVV10 relaxation of a slab in our DFT code, 3 runs (50 to 106 atoms): 34 to 189 s each on 16 vCPUs (AMD EPYC).", "r²SCAN+rVV10 single point of a slab in our DFT code, 3 runs (50 to 106 atoms): 37 to 465 s each on 16 vCPUs (AMD EPYC, Intel Xeon)."]}